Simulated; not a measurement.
{"formula": "CsNaTl2I4", "space_group": "P2/m", "property": "Bader charges", "method": {"name": "r²SCAN+rVV10, with Bader's analysis of the density", "program": "our DFT code", "known_error": "In our tests on over 100 crystals, our DFT code's and VASP's mean charges of an element differed by 0.01 e in the median, and by about 0.3 e at most, in perchlorates, where our DFT code's match a calculation with all the electrons."}, "notes": ["Sites are numbered by element in the order of the structure's list, and are given only where an element's atoms differ by 0.05 e or more.", "A Bader charge is not an oxidation state: in a salt it's usually smaller, and in an alloy it also counts how the atoms share the space.", "Our own script averages the atoms' charges, and gives any maximum of the density on a bond between two like atoms of a non-metal or metalloid to those atoms.", "The values leave out spin–orbit coupling.", "The remaining notes are on the crystal's structure and ground state.", "Without spin–orbit coupling, the gap in r²SCAN+rVV10 of a halide of Tl or Pb is typically about 10% too narrow.", "With spin–orbit coupling a gap in r²SCAN+rVV10 is usually too narrow, so it needn't be nearer the real one than the gap without."], "values": {"mean_charges_e": {"Cs": 0.78, "Na": 0.89, "Tl": 0.6, "I": -0.72}, "charges_of_unlike_sites_e": {"Tl1": 0.63, "Tl2": 0.57}, "mean_basin_volumes_Å3": {"Cs": 38.5, "Na": 11.9, "Tl": 35.0, "I": 57.1}}, "structure": {"cell": {"a": 8.605, "b": 4.941, "c": 8.717, "beta": 108.93}, "sites": [["Cs", "1a", 0, 0, 0], ["Na", "1f", 0, 0.5, 0.5], ["Tl", "1e", 0.5, 0.5, 0], ["Tl", "1g", 0.5, 0, 0.5], ["I", "2m", 0.2435, 0, 0.7274], ["I", "2n", 0.2564, 0.5, 0.2774]], "relaxed_in": "r²SCAN+rVV10", "starting_structure": "a calculated one from the Alexandria database"}, "ground_state": {"method": "r²SCAN+rVV10", "program": "our DFT code", "energy_above_hull_meV_per_atom": 69, "magnetic_order": "none"}, "run_times": {"this_property": ["Our DFT code, r²SCAN+rVV10 single point with Bader charges (8 atoms, 120 k-points): 14 s on 4 vCPUs (AMD EPYC)."]}}